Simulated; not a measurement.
{"formula": "Rb3Nd2PmS6", "space_group": "C2/m", "property": "band gap", "method": {"name": "HSE06, without phonons or spin–orbit coupling", "program": "our DFT code", "known_error": "In our tests on six semiconductors with 4f electrons in the core, HSE06's gap was narrower than the measured one, mostly an edge of absorption, by 0.35 eV on average and by up to 0.6."}, "notes": ["HSE06's band edges were sought on its k-mesh, at points where the ground state's bands lie at or near their edges, and where its own levels pointed to a narrower gap. So a place that symmetry doesn't fix is usually taken from those bands, and is only rough.", "Real 4f levels can lie within the gap, and absorb light below it.", "Coordinates of k are in the reciprocal axes of the conventional cell.", "The remaining notes are on the crystal's structure and ground state.", "Nd and Pm are calculated as trivalent, with their 4f electrons held in the core, so those moments and levels are left out. Their PAW files are pslibrary's, regenerated with an added f projector that was set by agreement with VASP."], "values": {"band_gap_eV": 3.13, "gap_type": "indirect", "valence_top_at": "Γ", "conduction_bottom_at": "zone-boundary point k = (0.5, 0.5, −0.5)", "least_direct_gap_eV": 3.43, "least_direct_gap_at": "near k = (0.5, 0.39, −0.47)"}, "structure": {"cell": {"a": 7.244, "b": 12.547, "c": 8.003, "beta": 107.57}, "sites": [["Rb", "2a", 0, 0, 0], ["Rb", "4g", 0, 0.3328, 0], ["Nd", "4h", 0, 0.1665, 0.5], ["Pm", "2d", 0, 0.5, 0.5], ["S", "4i", 0.2352, 0, 0.7], ["S", "8j", 0.2322, 0.3343, 0.6996]], "relaxed_in": "r²SCAN+rVV10", "starting_structure": "a calculated one from the Alexandria database"}, "ground_state": {"method": "r²SCAN+rVV10", "program": "our DFT code", "energy_above_hull_meV_per_atom": 0, "band_gap_eV": 2.53, "magnetic_order_without_4f_moments": "none"}, "run_times": {"this_property": ["Our DFT code, HSE06 single point with band energies (12 atoms, 30 k-points, bands at 6 k-points): 3.4 min on 16 vCPUs (Intel Xeon)."]}}